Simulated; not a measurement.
{"formula": "CeFe3(BO3)4", "space_group": "R32", "property": "altermagnetism and spin splitting", "method": {"name": "r²SCAN+U (U = 1 eV on Ce and 2.5 eV on Fe)", "program": "dft", "known_error": "Its classing of a given order agreed with a second analysis for all 137 antiferromagnets in our tests, so it is as sure as the calculated order and structure."}, "notes": ["The remaining notes are on the crystal's structure and ground state.", "In our tests on oxides, the gap in r²SCAN with a U missed measured ones by 0.5 eV on average, and was about as often too wide as too narrow.", "r²SCAN+U can choose the wrong magnetic order, or give one to a crystal that really has none."], "structure": {"cell": {"a": 9.626, "c": 7.667}, "sites": [["Ce", "3a", 0, 0, 0], ["Fe", "9d", 0.5504, 0, 0], ["B", "3b", 0, 0, 0.5], ["B", "9e", 0.4464, 0, 0.5], ["O", "9e", 0.5897, 0, 0.5], ["O", "9e", 0.8564, 0, 0.5], ["O", "18f", 0.0257, 0.2154, 0.1865]], "relaxed_in": "r²SCAN+U (U = 1 eV on Ce and 2.5 eV on Fe)", "starting_structure": "a calculated one from the Alexandria database"}, "values": {"is_altermagnet": false, "largest_spin_moment_within_a_sphere_μB": 4.03}, "ground_state": {"method": "r²SCAN+U", "program": "dft", "energy_above_hull_meV_per_atom": 11, "magnetic_order": "antiferromagnetic"}, "notes_on_the_results": {"notes": ["In the calculated order, Fe spins are opposed in all of the Fe–Fe pairs at 3.21 Å and in all at 4.43 Å. In the calculated order, Ce spins are opposed in all of the Ce–Ce pairs at 6.12 Å and in none at 7.55 Å. The real crystal's pattern can be another.", "It isn't an altermagnet, since a translation takes one spin's atoms to the other's, which makes the two spins' bands the same at every k-point. None of the orders that were searched is one."]}}